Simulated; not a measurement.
{"formula": "KNaFeBr4", "space_group": "P2_1", "property": "magnetic ground state among collinear orders", "method": {"name": "r²SCAN+U+rVV10 (U = 2.5 eV on Fe)", "program": "dft", "known_error": "On oxides and halides with a U in our tests, it told rightly whether a magnet has a net moment or is an antiferromagnet in 158 of 184, missed measured ordered moments by 0.3 μB on average, and gave an order to 10 of 11 that really have none. Its competing phases and elements may have used any of our builds. Put on one zero, their energies agreed within 0.13 meV per atom in nine of ten, but about one magnetic run in fifty ended in another state."}, "notes": ["The moments are spins alone, and a site's is that within a sphere whose radius is about 0.4 of its atom's shortest bond.", "A label such as Br4 counts that element's sites, in the structure's order.", "In our tests on five chlorides and bromides, the gap in r²SCAN with a U was up to 1.5 eV too narrow.", "With a U, an order of the d orbitals can distort a crystal far more than it really does."], "caution": "Some of these results are doubtful; see the notes after them.", "structure": {"cell": {"a": 7.057, "b": 7.308, "c": 8.542, "beta": 106.63}, "sites": [["K", "2a", 0.2397, 0, 0.0592], ["Na", "2a", 0.229, 0.9954, 0.5608], ["Fe", "2a", 0.235, 0.4679, 0.3264], ["Br", "2a", 0.0087, 0.7299, 0.2673], ["Br", "2a", 0.0229, 0.7233, 0.7297], ["Br", "2a", 0.4224, 0.4426, 0.1256], ["Br", "2a", 0.4535, 0.3849, 0.5933]], "relaxed_in": "r²SCAN+U+rVV10 (U = 2.5 eV on Fe)", "starting_structure": "a calculated one from the Alexandria database"}, "values": {"magnetic_order": "antiferromagnetic", "kind_of_order_is_decided_in_this_method": true, "net_moment_μB_per_formula_unit": 0.0, "site_moments_μB": {"Fe": [3.54, -3.54], "Br4": [0.03, -0.03], "Br3": [0.03, -0.03], "Br2": [0.04, -0.04], "Br1": [0.03, -0.03]}, "list_of_orders": [{"order": "the ground state's order (spins opposed in all of the Fe–Fe pairs at 5.46 Å, none at 6.23 Å, all at 6.70 Å and all at 7.06 Å)", "energy_meV_per_magnetic_atom": -1.2}, {"order": "spins opposed in all of the Fe–Fe pairs at 5.46 Å, none at 6.23 Å, none at 6.70 Å and all at 7.06 Å", "energy_meV_per_magnetic_atom": -1.1}, {"order": "spins opposed in half of the Fe–Fe pairs at 5.46 Å, half at 6.23 Å, half at 6.70 Å and all at 7.06 Å", "energy_meV_per_magnetic_atom": -1.0}, {"order": "spins opposed in half of the Fe–Fe pairs at 5.46 Å, half at 6.23 Å, half at 6.70 Å and none at 7.06 Å", "energy_meV_per_magnetic_atom": -0.9}, {"order": "parallel spins", "energy_meV_per_magnetic_atom": 0}]}, "ground_state": {"method": "r²SCAN+U+rVV10", "program": "dft", "energy_above_hull_meV_per_atom": 56}, "notes_on_the_results": {"notes": ["By their coarse meshes of k-points, the list's energies can be several meV off.", "The crystal's relaxation began in space group P2_1/m with 14 atoms in the primitive cell, and didn't keep that symmetry.", "Spins are opposed in all of the Fe–Fe pairs at 5.46 Å and in none at 6.23 Å. The spins form alternating (101) layers, 4.6 Å apart.", "This is the lowest state found from 11 collinear starts. The list's distances and energies, per Fe, are from rougher runs with fewer k-points, on the structure relaxed from parallel spins. With the full k-points, and relaxed only where that promised a gain, this state lies 1.2 meV per Fe below parallel spins. Relaxing this order promised next to no gain, so its structure is the one to which the parallel start relaxed. The list leaves out further states, from −0.9 up.", "The electrons with a U may settle in several states, and this is the lowest that a search found in this cell. The orbitals with a U have less symmetry than the starting structure, and the atoms were free to follow. A run that starts from free atoms' orbitals, with high parallel spins, ends instead in another insulating state. That lies 2 meV per atom above the lowest state that a search of the orbitals finds, with both on a starting guess that a learned potential had relaxed and DFT hadn't."]}}